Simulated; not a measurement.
{"formula": "PtZnGa", "space_group": "Cm", "property": "electric field gradients and quadrupole couplings", "method": {"name": "r²SCAN", "program": "dft", "known_error": "These runs use's own PAW data, which differ from the ground state's."}, "notes": ["The gradients are for atoms at rest. Vzz is the tensor's principal value of largest size. A coupling is the size of eQVzz/h, for the isotope's tabulated quadrupole moment Q (Stone, IAEA, INDC(NDS)-0833, 2021). A site's number counts its element's sites in the structure's order.", "Spin–orbit coupling is left out, which can move the gradients at and beside Pt. In our tests it moved some heavy elements' by next to nothing, and Bi's in Bi₂Se₃ by over half."], "structure": {"cell": {"a": 7.422, "b": 4.269, "c": 7.293, "beta": 119.22}, "sites": [["Pt", "2a", 0, 0, 0], ["Pt", "2a", 0.4217, 0, 0.4667], ["Zn", "2a", 0.0447, 0, 0.377], ["Zn", "2a", 0.6027, 0, 0.8669], ["Ga", "2a", 0.3759, 0, 0.0923], ["Ga", "2a", 0.8186, 0, 0.6024]], "relaxed_in": "r²SCAN", "starting_structure": "a calculated one from the Alexandria database"}, "values": {"sites": {"Pt1": {"Vzz_1e21_V_per_m2": 9.72, "asymmetry": 0.17, "Vzz_axis": "at 27° to its shortest bond (to Ga)"}, "Pt2": {"Vzz_1e21_V_per_m2": 10.0, "asymmetry": 0.38, "Vzz_axis": "at 89° to its shortest bond (to Zn)"}, "Zn1": {"Vzz_1e21_V_per_m2": 4.42, "asymmetry": 0.08, "isotope": "67Zn", "quadrupole_coupling_size_MHz": 13.0, "highest_NQR_line_MHz": 3.91}, "Zn2": {"Vzz_1e21_V_per_m2": 0.36, "asymmetry": 0.2, "isotope": "67Zn", "quadrupole_coupling_size_MHz": 1.06, "highest_NQR_line_MHz": 0.316}, "Ga1": {"Vzz_1e21_V_per_m2": 6.35, "asymmetry": 0.04, "isotope": "69Ga", "quadrupole_coupling_size_MHz": 26.3, "highest_NQR_line_MHz": 13.1}, "Ga2": {"Vzz_1e21_V_per_m2": -0.59, "asymmetry": 0.73, "isotope": "69Ga", "quadrupole_coupling_size_MHz": 2.45, "highest_NQR_line_MHz": 1.33}}}, "ground_state": {"method": "r²SCAN", "program": "dft", "energy_above_hull_meV_per_atom": 43, "magnetic_order": "none"}, "notes_on_the_results": {"notes": ["By Löwdin's projections in the DFT code, Pt1's d orbitals hold 9.15 electrons, and dxy + dx²−y² − (dxz + dyz)/2 − dz² is −0.02, with z along the axis of Vzz; Pt2's d orbitals hold 9.18 electrons, and dxy + dx²−y² − (dxz + dyz)/2 − dz² is −0.04, with z along the axis of Vzz. These counts move charge from anions to cations, so they compare only between sites with like neighbours, and to about 0.03 electron. A positive imbalance makes Vzz more positive, but uneven p orbitals, which aren't counted, often outweigh it.", "The gradient at Pt1 and Pt2 is what is left of large parts that cancel.", "At Zn1, Zn2, Ga1 and Ga2, a coarser mesh of k-points may change the gradient by up to a quarter, or by 0.04 × 10²¹ V/m² where it is small.", "We haven't compared a gradient at Pt1 and Pt2 with measurement, so the known error doesn't cover it.", "The remaining notes are on the crystal's structure and ground state.", "Another structure of this formula, one from Alexandria in space group P4_2/mmc, lies 8 meV per atom below the crystal."]}, "run_times": {"this_property": ["r²SCAN single point with electric field gradients (6 atoms, 3,971 k-points): 38 s on 16 vCPUs (Intel Xeon).", "r²SCAN single point with electric field gradients on a coarser k-mesh as a check (6 atoms, 1,875 k-points): 55 s on 4 vCPUs (Intel Xeon).", "r²SCAN single point (6 atoms, 960 k-points): 74 s on 4 vCPUs (Intel Xeon).", "Together these used 19 vCPU-minutes."]}}